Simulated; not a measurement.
{"formula": "PbTe", "space_group": "Fm-3m", "property": "a U for most anions' p and metals' d shells, and the gap", "method": {"name": "ACBN0, starting from the crystal as relaxed in r²SCAN+rVV10", "program": "Octopus 16.4; Quantum ESPRESSO 7.5", "run_in": "PBEsol+U by ACBN0", "as_run": ["Octopus calculated a U, less its J, for each shell below, from its own orbitals and occupations by ACBN0, self-consistently in PBEsol, without spin or spin–orbit coupling and with no atom moved."], "by_quantity": ["band gap: PBEsol with ACBN0's U's"], "in_general": "ACBN0 gives most anions' p shells and most metals' filled or filling d shells a U, from their Hartree–Fock energy, self-consistently in PBEsol without spin–orbit coupling. Its orbitals aren't orthogonalised, which can change gaps by 1 eV. A magnet starts from its ground state's order, and its orbitals' states aren't searched. On 67 crystals, four magnetic, our tests missed measured gaps by 0.5 eV on average, and by up to 2.4. Octopus calculates the U's and the bands, and Quantum ESPRESSO checks the gap with the same U's. Our own scripts read the gaps from them."}, "notes": ["Octopus calculated a U, less its J, for each shell below, from its own orbitals and occupations by ACBN0, self-consistently in PBEsol, without spin or spin–orbit coupling and with no atom moved.", "Hubbard U: Pb 5d 14.70 and Te 5p 2.74 eV. No other shell gets one. A state counts towards a U by its share on that shell, so the U is smaller, often by half, where the shell's band mixes with another.", "The band edges were sought on the k-mesh, and at the ground state's own edges and nearest valleys."], "values": {"band_gap_by_ACBN0_in_eV": 1.31, "mean_U_of_the_most_electronegative_anion's_p_shell_by_ACBN0_in_eV": 2.7}, "structure": {"cell": {"a": 6.492}, "sites": [["Pb", "4a", 0, 0, 0], ["Te", "4b", 0.5, 0.5, 0.5]], "relaxed_in": "r²SCAN+rVV10", "starting_structure": "a measured one from the Crystallography Open Database"}, "notes_on_the_results": {"notes": ["Band gap: those U's give 1.31 eV (Quantum ESPRESSO, which checks it, gives 1.31 eV). It is direct. In plain PBEsol, on the same structure, the gap is 0.70 eV."]}, "run_times": {"this_calculation": ["Octopus, PBEsol ACBN0 self-consistent DFT+U ground state with a second run without U (2 atoms, 4×4×4 k-mesh, 28×28×28 real-space grid): 1.7 min on 16 vCPUs (AMD EPYC)."]}}